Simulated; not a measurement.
{"formula": "KSrGeCl5", "space_group": "C2/c", "property": "band gap", "method": {"name": "HSE06, without phonons or spin–orbit coupling, but for the values that name the coupling", "program": "dft"}, "notes": ["HSE06's band edges were sought on its k-mesh, at points where the ground state's bands lie at or near their edges, and where its own levels pointed to a narrower gap. So a place that symmetry doesn't fix is usually taken from those bands, and is only rough.", "Coordinates of k are in the reciprocal axes of the conventional cell."], "values": {"band_gap_eV": 4.89, "gap_type": "indirect", "valence_top_at": "near k = (0.32, 0.33, −0.58)", "conduction_bottom_at": "zone-boundary point k = (0.5, 0.5, −0.5)", "least_direct_gap_eV": 4.93, "least_direct_gap_at": "near k = (0.32, 0.48, −0.56)", "band_gap_with_spin_orbit_eV": 4.88}, "structure": {"cell": {"a": 10.132, "b": 10.988, "c": 9.674, "beta": 113.2}, "sites": [["K", "4e", 0, 0.0839, 0.25], ["Sr", "4c", 0.25, 0.25, 0], ["Ge", "4e", 0, 0.4888, 0.25], ["Cl", "4e", 0, 0.8071, 0.25], ["Cl", "8f", 0.0144, 0.338, 0.0814], ["Cl", "8f", 0.2158, 0.0076, 0.0965]], "relaxed_in": "r²SCAN+rVV10", "starting_structure": "a calculated one from the Alexandria database"}, "ground_state": {"method": "r²SCAN+rVV10", "program": "dft", "energy_above_hull_meV_per_atom": 102, "band_gap_eV": 4.21, "magnetic_order": "none"}, "notes_on_the_results": {"notes": ["At their nearest, the two edges' k-points lie 0.18 Å⁻¹ apart.", "The gap with spin–orbit coupling is HSE06's, less the 0.01 eV that the coupling takes from the gap in r²SCAN on this structure."], "on_the_method": {"known_error": "In our tests on ten ionic halides to which it gave 4 to 6 eV, HSE06 was 1.1 to 2.6 eV narrower than the measured band gap."}}, "run_times": {"this_property": ["HSE06 single point with band energies (16 atoms, 12 k-points, bands at 7 k-points): 43 s on 16 vCPUs (Intel Xeon).", "r²SCAN single point (16 atoms, 3×3×3 k-mesh): 26 s on 4 vCPUs (Intel Xeon).", "r²SCAN single point (16 atoms, 96 k-points): 12 s on 16 vCPUs (Intel Xeon).", "r²SCAN single point with band energies, 3 runs (16 atoms, 3×3×3 k-mesh): from 16 s (bands at 30 k-points) to 21 s (bands at 45 k-points) on 16 vCPUs (Intel Xeon), summing to 56 s.", "r²SCAN single point with band energies (16 atoms, 3×3×3 k-mesh, bands at 15 k-points): 37 s on 4 vCPUs (Intel Xeon).", "r²SCAN+SOC single point with band energies (16 atoms, 3×3×3 k-mesh, with a search for the band edges over many further k-points): 41 s on 16 vCPUs (Intel Xeon).", "Together these used 45 vCPU-minutes.", "Of these, the runs added for a study of the band edges with spin–orbit coupling (methods run: r²SCAN, r²SCAN+SOC) used 33 vCPU-minutes.", "A calculation may also rest on runs that weren't added for it."]}}